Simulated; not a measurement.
{"formula": "K2Nd(NO3)5·2H2O", "space_group": "Fdd2", "property": "relaxed structure and formation energy", "method": {"name": "r²SCAN", "program": "our DFT code", "known_error": "On compounds of trivalent lanthanides with 4f in the core in our tests, it missed measured volumes by 1.5% and five formation enthalpies by 0.1 eV per atom on average. Its competing phases and elements may have used any of our builds. Put on one zero, their energies agreed within 0.13 meV per atom in nine of ten, but about one magnetic run in fifty ended in another state."}, "notes": ["A learned potential took the relaxation's first steps, and DFT finished it. No distortion of lower symmetry was looked for, except any that an order of spins or orbitals brings, so the crystal may be unstable against one.", "The hull is built from a list of measured and predicted phases of these elements, in the same method. Most of those were relaxed by a learned potential and then loosely by DFT, which in a few left the potential's cell as it was.", "A label such as N1 counts that element's sites, in the structure's order.", "Our list of phases has no other structure of this formula, so none was compared.", "Nd is calculated as trivalent, with its 4f electrons held in the core, so their moment and levels are left out. Its PAW file is pslibrary's, regenerated with an added f projector that was set by agreement with VASP.", "Holding 4f in the core leaves false steps in formation energy from one lanthanide to the next. In our tests against measurement, and relative to La₂O₃, the sesquioxides in plain r²SCAN are bound too weakly by 0.4 eV for each Pr, 0.25 for Nd and 0.1 for Sm, and too strongly by up to 0.1 for Tb to Er and 0.2 for Tm. Gd's and Lu's, with 4f in the valence, are 0.15 and 0.2 too weak on that scale. The steps are smaller in alloys. The energy above the hull mostly cancels these steps. A frozen 4f shell overstates the lanthanides' contraction. In our r²SCAN tests against measured cells, insulators' volumes were typically 2% too large with Pr or Nd and 1 to 2% too small with Dy to Tm, against 0.5% too large with Y, La or Lu.", "The gap in r²SCAN is usually too narrow, but the 4f levels that are left out, above all Pr's and Tb's, can really lie inside a wide gap, and make the real one narrower still."], "values": {"formation_energy_eV_per_atom": -1.065, "energy_above_hull_meV_per_atom": 0, "band_gap_eV": 4.11, "gap_is_direct": true, "least_direct_gap_eV": 4.11, "density_g_per_cm3": 2.59, "volume_Å3_per_atom": 12.56, "magnetic_order_without_4f_moments": "none", "dimensions_of_bonding": 3, "is_polar": true, "nearest_neighbours_Å": {"H–O": 0.97, "N–O": 1.22, "Nd–O": 2.57, "K–O": 2.73}, "neighbours": {"K": "9 O at 2.73 to 3.34 Å [1 more O at 3.60 Å]", "Nd": "12 O at 2.57 to 2.67 Å [distorted NdO₁₂ icosahedron]", "N1, N2 and N3": "3 O at 1.22 to 1.27 Å", "H1 and H2": "1 O at 0.97 to 0.98 Å, facing 1 O at 1.87 to 1.88 Å (O–H···O 171°)", "O1, O7 and O8": "1 N at 1.22 to 1.23 Å and 2 K at 2.73 to 2.99 Å", "O2": "2 H at 0.97 and 0.98 Å (103° apart), 1 Nd at 2.62 Å and 1 K at 3.34 Å", "O3, O4 and O9": "1 N at 1.26 to 1.27 Å, 1 Nd at 2.61 to 2.67 Å and 1 K at 2.79 to 3.06 Å", "O5 and O6": "1 N at 1.27 Å and 1 Nd at 2.57 to 2.59 Å"}, "shortest_distances_of_other_pairs_Å": {"K–N": 3.27}, "lowest_mixture_of_other_formulas": [{"formula": "K3Nd2(NO3)9", "space_group": "P4_332", "share_of_atoms": 0.707, "formation_energy_eV_per_atom": -1.073, "structure_is_from": "the Materials Project"}, {"formula": "H2O", "space_group": "Cmc2_1", "share_of_atoms": 0.207, "formation_energy_eV_per_atom": -1.045, "structure_is_from": "the Materials Project"}, {"formula": "KNO3", "space_group": "Pnma", "share_of_atoms": 0.086, "formation_energy_eV_per_atom": -1.059, "structure_is_from": "the Materials Project"}], "energy_above_that_mixture_meV_per_atom": 0}, "structure": {"cell": {"a": 11.202, "b": 21.241, "c": 12.25}, "sites": [["K", "16b", 0.057, 0.1019, 0], ["Nd", "8a", 0, 0, 0.5156], ["N", "8a", 0, 0, 0.7678], ["N", "16b", 0.0106, 0.24, 0.3253], ["N", "16b", 0.0571, 0.0742, 0.3084], ["H", "16b", 0.0364, 0.3543, 0.9734], ["H", "16b", 0.0651, 0.141, 0.5558], ["O", "8a", 0, 0, 0.8685], ["O", "16b", 0.012, 0.3777, 0.0379], ["O", "16b", 0.0294, 0.2114, 0.7775], ["O", "16b", 0.0437, 0.4549, 0.2141], ["O", "16b", 0.0487, 0.4394, 0.8373], ["O", "16b", 0.0667, 0.2999, 0.8566], ["O", "16b", 0.0772, 0.1019, 0.2222], ["O", "16b", 0.1172, 0.232, 0.3407], ["O", "16b", 0.1101, 0.3085, 0.6219]], "relaxed_in": "r²SCAN", "before_relaxation": {"source": "a calculated one from the Materials Project", "space_group": "Fdd2", "cell": {"a": 11.443, "b": 21.668, "c": 12.42}, "sites": [["K", "16b", 0.0582, 0.1008, 0], ["Nd", "8a", 0, 0, 0.5124], ["N", "8a", 0, 0, 0.7651], ["N", "16b", 0.0072, 0.241, 0.3221], ["N", "16b", 0.0567, 0.0734, 0.3078], ["H", "16b", 0.0397, 0.3571, 0.9737], ["H", "16b", 0.0641, 0.1391, 0.5521], ["O", "8a", 0, 0, 0.866], ["O", "16b", 0.0126, 0.3799, 0.0374], ["O", "16b", 0.0341, 0.2114, 0.7736], ["O", "16b", 0.043, 0.4552, 0.2117], ["O", "16b", 0.049, 0.4388, 0.8352], ["O", "16b", 0.0679, 0.2987, 0.8555], ["O", "16b", 0.0799, 0.1009, 0.2221], ["O", "16b", 0.1135, 0.2341, 0.3355], ["O", "16b", 0.113, 0.3067, 0.6222]]}}, "notes_on_the_results": {"notes": ["Through its 12 O, Nd shares edges with 5 N. Through its 3 O, each N shares an edge with 1 Nd. That count leaves out K.", "The formation energy is relative to bcc K, double hcp Nd, N₂ molecules, H₂ molecules and O₂ molecules.", "The relaxed crystal is itself among the listed phases, one from the Materials Project, and the Materials Project or the COD lists a sample in its space group.", "No moments survive from a start with parallel spins.", "The band gap is direct, at a point near k = (0.29, 0, 0). The valence bands are as high at Γ, to within 0.01 eV. Here k is in the reciprocal axes of the conventional cell."]}, "run_times": {"relaxation_and_ground_state": ["The learned potential PET-OMat, first guess at the structure, which DFT may not use (58 atoms): 17 s on 4 vCPUs (AMD EPYC).", "Our DFT code, r²SCAN single point (58 atoms, 16 k-points, spin-polarised): 80 s on 4 vCPUs (Intel Xeon 6975P-C).", "Our DFT code, r²SCAN single point (58 atoms, 63 k-points): 42 s on 16 vCPUs (Intel Xeon).", "Our DFT code, r²SCAN relaxation (58 atoms, 16 k-points, 7 steps): 77 s on 4 vCPUs (Intel Xeon 6975P-C).", "Our DFT code, r²SCAN single point with band energies (58 atoms, 16 k-points, bands at 42 k-points): 38 s on 16 vCPUs (AMD EPYC).", "Our DFT code, r²SCAN single point with band energies (58 atoms, 16 k-points, bands at 12 k-points): 40 s on 4 vCPUs (AMD EPYC 9R45).", "Together these used 36 vCPU-minutes."]}}